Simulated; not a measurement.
{"formula": "MnCuAu5", "space_group": "P4/mmm", "property": "electric field gradients and quadrupole couplings", "method": {"name": "r²SCAN", "program": "dft", "known_error": "These runs use the DFT code's usual PAW data, as the ground state did."}, "notes": ["The gradients are for atoms at rest. Vzz is the tensor's principal value of largest size. A coupling is the size of eQVzz/h, for the isotope's tabulated quadrupole moment Q (Stone, IAEA, INDC(NDS)-0833, 2021). A site's number counts its element's sites in the structure's order.", "Spin–orbit coupling is left out, which can move the gradients at and beside Au. In our tests it moved some heavy elements' by next to nothing, and Bi's in Bi₂Se₃ by over half.", "The gradients are those of the magnetic state, whose order, uneven filling of the orbitals or slight distortion can give a site a gradient or an asymmetry that the structure's symmetry forbids. Where it makes a site's atoms differ, the largest is given. An NQR line leaves out the hyperfine field of that order, which would split it.", "The remaining notes are on the crystal's structure and ground state.", "r²SCAN can give a metal moments that are too large, or that the real one lacks, and can choose the wrong order."], "caution": "Some of these results are doubtful; see the notes after them.", "structure": {"cell": {"a": 4.11, "c": 7.094}, "sites": [["Mn", "1a", 0, 0, 0], ["Cu", "1d", 0.5, 0.5, 0.5], ["Au", "1c", 0.5, 0.5, 0], ["Au", "4i", 0, 0.5, 0.2812]], "relaxed_in": "r²SCAN", "starting_structure": "a calculated one from the Alexandria database"}, "values": {"sites": {"Mn": {"Vzz_1e21_V_per_m2": 0.3, "asymmetry": 0.28, "isotope": "55Mn", "quadrupole_coupling_size_MHz": 2.43, "highest_NQR_line_MHz": 0.718}, "Cu": {"Vzz_1e21_V_per_m2": -0.88, "asymmetry": 0.07, "isotope": "63Cu", "quadrupole_coupling_size_MHz": 4.66, "highest_NQR_line_MHz": 2.33}, "Au1": {"Vzz_1e21_V_per_m2": -6.77, "asymmetry": 0.16, "Vzz_axis": "along c", "isotope": "197Au", "quadrupole_coupling_size_MHz": 89.6, "highest_NQR_line_MHz": 45.0}, "Au2": {"Vzz_1e21_V_per_m2": -11.4, "asymmetry": 0.84, "Vzz_axis": "at right angles to c", "isotope": "197Au", "quadrupole_coupling_size_MHz": 151, "highest_NQR_line_MHz": 84.1}}}, "ground_state": {"method": "r²SCAN", "program": "dft", "energy_above_hull_meV_per_atom": 45, "magnetic_order": "antiferromagnetic"}, "notes_on_the_results": {"notes": ["By Löwdin's projections in the DFT code, Au1's d orbitals hold 9.73 electrons, and dxy + dx²−y² − (dxz + dyz)/2 − dz² is +0.01, with z along the axis of Vzz; Au2's d orbitals hold 9.75 electrons, and dxy + dx²−y² − (dxz + dyz)/2 − dz² is +0.02, with z along the axis of Vzz. These counts move charge from anions to cations, so they compare only between sites with like neighbours, and to about 0.03 electron. A positive imbalance makes Vzz more positive, but uneven p orbitals, which aren't counted, often outweigh it.", "The gradient at Au1 and Au2 is less sure than the known error says. Those of linear gold(I) were 11 to 38% too small, and those of square-planar gold(III) up to 1.9 mm/s off, most of all where the measured one is near zero.", "At Mn and Cu, a coarser mesh of k-points may change the gradient by up to a quarter, or by 0.04 × 10²¹ V/m² where it is small.", "Where the asymmetry is near 1, Vzz's sign and axis say little."]}, "run_times": {"this_property": ["r²SCAN single point with electric field gradients (14 atoms, 792 k-points, spin-polarised): 2.8 min on 16 vCPUs (Intel Xeon).", "r²SCAN single point with electric field gradients on a coarser k-mesh as a check (14 atoms, 384 k-points, spin-polarised): 3.7 min on 4 vCPUs (Intel Xeon).", "r²SCAN single point (14 atoms, 432 k-points, spin-polarised): 45 s on 16 vCPUs (AMD EPYC).", "Together these used 72 vCPU-minutes."]}}